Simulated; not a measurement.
{"formula": "MgZn(SO4)2", "space_group": "P2_1/c", "property": "relaxed structure and formation energy", "method": {"name": "r²SCAN", "program": "dft", "known_error": "On oxides and halides in our tests, it missed measured formation enthalpies by 0.07 eV per atom and volumes by 1% on average. Its competing phases and elements may have used one too. Put on one zero, their energies agreed within 0.13 meV per atom in nine of ten, but about one magnetic run in fifty ended in another state."}, "notes": ["A learned potential took the relaxation's first steps, and DFT finished it. No distortion of lower symmetry was looked for, except any that an order of spins or orbitals brings, so the crystal may be unstable against one.", "The hull is built from a list of measured and predicted phases of these elements, in the same method. Most of those were relaxed by a learned potential and then loosely by DFT, which in a few left the potential's cell as it was.", "A label such as O1 counts that element's sites, in the structure's order.", "Through its 6 O, Mg shares edges with 2 Zn, and corners with 6 S. Through its 6 O, Zn shares edges with 2 Mg, and corners with 6 S. Through its 4 O, S shares corners with 3 Mg and 3 Zn.", "Our list of phases has no other structure of this formula, so none was compared.", "The gap in r²SCAN is typically 20 to 30% too narrow, by our tests."], "structure": {"cell": {"a": 4.77, "b": 8.606, "c": 8.081, "beta": 124.26}, "sites": [["Mg", "2a", 0, 0, 0], ["Zn", "2d", 0.5, 0, 0.5], ["S", "4e", 0.2817, 0.1784, 0.7535], ["O", "4e", -0.0063, 0.1248, 0.7611], ["O", "4e", 0.2334, 0.1218, 0.5674], ["O", "4e", 0.2898, 0.1473, 0.2461], ["O", "4e", 0.399, 0.6276, 0.5671]], "relaxed_in": "r²SCAN", "before_relaxation": {"source": "a guess, made by putting other elements into another crystal's structure, and relaxing or resizing it with learned potentials", "space_group": "P2_1/c", "cell": {"a": 4.784, "b": 8.564, "c": 8.079, "beta": 123.77}, "sites": [["Mg", "2a", 0, 0, 0], ["Zn", "2d", 0.5, 0, 0.5], ["S", "4e", 0.2854, 0.1786, 0.7555], ["O", "4e", 0.0013, 0.1244, 0.7657], ["O", "4e", 0.2364, 0.1212, 0.5693], ["O", "4e", 0.2908, 0.1462, 0.2467], ["O", "4e", 0.3964, 0.6287, 0.567]]}}, "values": {"formation_energy_eV_per_atom": -1.843, "energy_above_hull_meV_per_atom": 2, "cohesive_energy_eV_per_atom": 4.49, "band_gap_eV": 5.55, "gap_is_direct": false, "least_direct_gap_eV": 5.64, "density_g_per_cm3": 3.41, "volume_Å3_per_atom": 11.42, "magnetic_order": "none", "dimensions_of_bonding": 3, "is_polar": false, "nearest_neighbours_Å": {"S–O": 1.46, "Zn–O": 1.95, "Mg–O": 1.99}, "neighbours": {"Mg": "6 O (2 at 1.99, 2 at 2.09 and 2 at 2.19 Å) [MgO₆ octahedron, uneven bonds, angles 78 to 102°]", "Zn": "6 O (2 at 1.95, 2 at 2.12 and 2 at 2.36 Å) [ZnO₆ octahedron, uneven bonds, angles 74 to 106°]", "S": "4 O at 1.46 to 1.50 Å", "O1 and O3": "1 S at 1.48 to 1.50 Å, 1 Mg at 2.09 to 2.19 Å and 1 Zn at 2.12 to 2.36 Å", "O2": "1 S at 1.47 Å and 1 Zn at 1.95 Å (S–O–Zn 136°)", "O4": "1 S at 1.46 Å and 1 Mg at 1.99 Å"}, "shortest_distances_of_other_pairs_Å": {"Mg–Zn": 3.34}, "lowest_mixture_of_other_formulas": [{"formula": "MgSO4", "space_group": "Cmcm", "share_of_atoms": 0.5, "formation_energy_eV_per_atom": -2.123, "structure_is_from": "the Materials Project"}, {"formula": "ZnSO4", "space_group": "Cmcm", "share_of_atoms": 0.5, "formation_energy_eV_per_atom": -1.568, "structure_is_by_analogy": true}], "energy_above_that_mixture_meV_per_atom": 2}, "notes_on_the_results": {"notes": ["The formation energy is relative to hcp Mg, hcp Zn, orthorhombic S₈ and O₂ molecules.", "The ZnSO₄ in the mixture lies 2 meV per atom below a measured form, which is in space group Pnma (COD 9009831).", "The relaxed crystal is itself among the listed phases, one built by analogy with a form of CuMgS₂O₈.", "No moments survive from a start with parallel spins.", "The band gap is indirect, from a point near k = (0.01, 0, 0.44) to Γ. The least direct gap lies at Γ. Here k is in the reciprocal axes of the conventional cell."]}, "run_times": {"relaxation_and_ground_state": ["The learned potential PET-MAD, first guess at the structure, which DFT may not use (24 atoms): 13 s on 4 vCPUs (Intel Xeon).", "r²SCAN single point (24 atoms, 36 k-points, spin-polarised): 23 s on 4 vCPUs (AMD EPYC).", "r²SCAN single point (24 atoms, 144 k-points): 13 s on 16 vCPUs (AMD EPYC).", "r²SCAN relaxation (24 atoms, 36 k-points, 6 steps): 11 s on 16 vCPUs (AMD EPYC).", "r²SCAN single point with band energies (24 atoms, 36 k-points, bands at 89 k-points): 14 s on 16 vCPUs (AMD EPYC).", "r²SCAN single point with band energies, 2 runs (24 atoms, 36 k-points, bands at 20 k-points): 20 to 22 s each on 4 vCPUs (AMD EPYC).", "Together these used 15 vCPU-minutes."]}}